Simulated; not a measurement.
{"formula": "SrCoO3", "space_group": "C2/c", "property": "effective masses", "method": {"name": "r²SCAN+U without spin–orbit coupling or phonons, as the bare bands' conductivity masses, averaged over each edge's carriers at 300 K", "program": "The DFT code and BoltzTraP2 26.3.1"}, "notes": ["A carrier's mass is the harmonic mean over directions.", "The distance to the next band is the least at one k-point, among the states within 0.1 eV of the edge.", "The moments are held in their order, which a real crystal may have lost at 300 K. Another order, even of nearly the same energy, can halve or double a heavy mass.", "These masses can depend strongly on the U, and with the same U two codes differed by a quarter in one of our tests. Real carriers in such a crystal may hop as small polarons, which are left out.", "The remaining notes are on the crystal's structure and ground state.", "In our tests on oxides, the gap in r²SCAN with a U missed measured ones by 0.5 eV on average, and was about as often too wide as too narrow.", "r²SCAN+U can choose the wrong magnetic order, or give one to a crystal that really has none."], "caution": "Some of these results are doubtful; see the notes after them.", "structure": {"cell": {"a": 5.441, "b": 9.309, "c": 4.824, "beta": 98.29}, "sites": [["Sr", "4e", 0, 0.3333, 0.25], ["Co", "4a", 0, 0, 0], ["O", "4e", 0, 0.8463, 0.25], ["O", "8f", 0.2304, 0.0764, 0.3001]], "relaxed_in": "r²SCAN+U (U = 2.3 eV on Co)", "starting_structure": "a calculated one from the Alexandria database"}, "values": {"electron_mass_mₑ": 17, "electron_masses_by_direction_mₑ": {"at 14° from c": 9.8, "along b": 26, "at 14° from the normal to the bc plane": 29}, "electron_density_of_states_mass_mₑ": 18, "effective_density_of_conduction_states_at_300_K_per_cm3": 1.9e+21, "distance_to_the_next_conduction_band_of_its_spin_eV": 0.0, "hole_mass_mₑ": 4.8, "hole_masses_by_direction_mₑ": {"at 10° from [10−1]": 2.6, "at 17° from [101]": 6.8, "along b": 10}, "hole_density_of_states_mass_mₑ": 5.5, "effective_density_of_valence_states_at_300_K_per_cm3": 3.2e+20, "distance_to_the_next_valence_band_of_its_spin_eV": 0.0}, "ground_state": {"method": "r²SCAN+U", "program": "dft", "energy_above_hull_meV_per_atom": 7, "magnetic_order": "antiferromagnetic"}, "notes_on_the_results": {"notes": ["The magnetic cell is twice as large as the crystal's primitive cell. That folds the bands, so the next band can be the same one, brought from another wavevector."], "on_the_method": {"known_error": "We have no test on magnets or on bands as narrow as its electrons' and holes', whose masses depend strongly on the functional and the U, and whose real carriers often hop as small polarons."}}, "run_times": {"this_property": ["r²SCAN+U single point with band energies, 6 runs (20 atoms, 168 k-points, spin-polarised): from 18 s (bands at 1 k-point) to 74 s (bands at 320 k-points) on 16 vCPUs (AMD EPYC), summing to 4.5 min.", "BoltzTraP2, band interpolation and Boltzmann transport (20 atoms, 22 bands, 426 irreducible k-points): 16 s on 4 vCPUs (AMD EPYC).", "Together these used 73 vCPU-minutes."]}}